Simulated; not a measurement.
{"formula": "La5Ta2O12", "space_group": "C2/m", "property": "Raman spectrum", "method": {"name": "harmonic modes at Γ, from force constants by displacements in r²SCAN, and Raman tensors by perturbation theory in PBEsol, with Placzek's formula for a powder's areas at 532 nm and 300 K, off resonance", "program": "The DFT code, with our own scripts for the modes, their symmetries and their areas", "known_error": "In our tests on 11 magnets with a gap, ten of them with a U, half of 62 measured Raman lines were met within 1.2%, and nine in ten within 3.8%."}, "notes": ["Strongest means of largest area. Widths aren't calculated, and a narrow line may stand taller.", "At third order the DFT code takes a magnet only in a GGA without a U, whose gap is usually far too narrow, and the response may then be several times too large. So the lines' areas, the permittivity and any longitudinal frequency are unsettled, and nothing that rests on them counts as a value.", "Only a few kinds of bond are examined in naming a mode's motion, so it may also stretch others.", "The magnetic order has less symmetry than the atoms, and the modes are averaged over its domains, so any splitting that it causes is left out.", "Scattering by magnons is left out.", "The values leave out spin–orbit coupling.", "The remaining notes are on the crystal's structure and ground state.", "r²SCAN can choose the wrong magnetic order, or give one to a crystal that really has none."], "caution": "Some of these results are doubtful; see the notes after them.", "structure": {"cell": {"a": 12.987, "b": 6.112, "c": 7.847, "beta": 107.43}, "sites": [["La", "2a", 0, 0, 0], ["La", "4i", 0.3073, 0, 0.1406], ["La", "4i", 0.3076, 0, 0.6685], ["Ta", "4h", 0, 0.2348, 0.5], ["O", "4i", 0.0014, 0, 0.6844], ["O", "4i", 0.4989, 0, 0.6717], ["O", "8j", 0.156, 0.2494, 0.0788], ["O", "8j", 0.1577, 0.2606, 0.5777]], "relaxed_in": "r²SCAN", "starting_structure": "a calculated one from the Alexandria database"}, "values": {"lines_allowed_by_symmetry": 27, "strongest_line_cm-1": null, "strongest_line_percent_of_area": null, "strongest_line_efficiency_1e-9_per_cm_per_sr": null, "total_efficiency_1e-9_per_cm_per_sr": null, "lines": [{"frequency_cm-1": 93, "symmetry": "Bg", "area_percent_of_strongest": null, "kinetic_energy_and_motion": "Ta 68%, La 28%"}, {"frequency_cm-1": 106, "symmetry": "Ag", "area_percent_of_strongest": null, "kinetic_energy_and_motion": "La 98%"}, {"frequency_cm-1": 120, "symmetry": "Bg", "area_percent_of_strongest": null, "kinetic_energy_and_motion": "Ta 54%, La 43%"}, {"frequency_cm-1": 134, "symmetry": "Ag", "area_percent_of_strongest": null, "kinetic_energy_and_motion": "La 97%"}, {"frequency_cm-1": 141, "symmetry": "Ag", "area_percent_of_strongest": null, "kinetic_energy_and_motion": "La 89%"}, {"frequency_cm-1": 152, "symmetry": "Bg", "area_percent_of_strongest": null, "kinetic_energy_and_motion": "La 56%, Ta 40%"}, {"frequency_cm-1": 180, "symmetry": "Ag", "area_percent_of_strongest": null, "kinetic_energy_and_motion": "La 54%, O 31%"}, {"frequency_cm-1": 204, "symmetry": "Ag", "area_percent_of_strongest": null, "kinetic_energy_and_motion": "O 63%, Ta 25%"}, {"frequency_cm-1": 209, "symmetry": "Bg", "area_percent_of_strongest": null, "kinetic_energy_and_motion": "La 51%, O 30%, Ta 18%"}, {"frequency_cm-1": 219, "symmetry": "Ag", "area_percent_of_strongest": null, "kinetic_energy_and_motion": "La 42%, Ta 37%, O 21%"}, {"frequency_cm-1": 223, "symmetry": "Bg", "area_percent_of_strongest": null, "kinetic_energy_and_motion": "O 74%, La 17%"}, {"frequency_cm-1": 268, "symmetry": "Bg", "area_percent_of_strongest": null, "kinetic_energy_and_motion": "O 99%"}, {"frequency_cm-1": 307, "symmetry": "Bg", "area_percent_of_strongest": null, "kinetic_energy_and_motion": "O 97%"}, {"frequency_cm-1": 309, "symmetry": "Bg", "area_percent_of_strongest": null, "kinetic_energy_and_motion": "O 98%"}, {"frequency_cm-1": 318, "symmetry": "Ag", "area_percent_of_strongest": null, "kinetic_energy_and_motion": "O 97%"}, {"frequency_cm-1": 330, "symmetry": "Bg", "area_percent_of_strongest": null, "kinetic_energy_and_motion": "O 99%"}, {"frequency_cm-1": 335, "symmetry": "Ag", "area_percent_of_strongest": null, "kinetic_energy_and_motion": "O 98%"}, {"frequency_cm-1": 376, "symmetry": "Ag", "area_percent_of_strongest": null, "kinetic_energy_and_motion": "O 92%"}, {"frequency_cm-1": 390, "symmetry": "Ag", "area_percent_of_strongest": null, "kinetic_energy_and_motion": "O 99%"}, {"frequency_cm-1": 413, "symmetry": "Bg", "area_percent_of_strongest": null, "kinetic_energy_and_motion": "O 100%; stretches Ta–O"}, {"frequency_cm-1": 439, "symmetry": "Ag", "area_percent_of_strongest": null, "kinetic_energy_and_motion": "O 99%"}, {"frequency_cm-1": 455, "symmetry": "Bg", "area_percent_of_strongest": null, "kinetic_energy_and_motion": "O 99%; stretches Ta–O"}, {"frequency_cm-1": 467, "symmetry": "Ag", "area_percent_of_strongest": null, "kinetic_energy_and_motion": "O 98%; stretches Ta–O"}, {"frequency_cm-1": 500, "symmetry": "Ag", "area_percent_of_strongest": null, "kinetic_energy_and_motion": "O 99%"}, {"frequency_cm-1": 520, "symmetry": "Bg", "area_percent_of_strongest": null, "kinetic_energy_and_motion": "O 93%; stretches Ta–O"}, {"frequency_cm-1": 616, "symmetry": "Ag", "area_percent_of_strongest": null, "kinetic_energy_and_motion": "O 98%; stretches Ta–O"}, {"frequency_cm-1": 725, "symmetry": "Ag", "area_percent_of_strongest": null, "kinetic_energy_and_motion": "O 100%; stretches Ta–O"}], "optical_modes_by_where_symmetry_allows_them": {"Raman": "15Ag + 12Bg", "infrared": "11Au + 16Bu"}, "mean_electronic_permittivity_in_PBEsol": null}, "ground_state": {"method": "r²SCAN", "program": "dft", "energy_above_hull_meV_per_atom": 38, "magnetic_order": "antiferromagnetic"}, "notes_on_the_results": {"notes": ["By the unsettled areas, the line of largest area, at 219 cm⁻¹ and of symmetry Ag, has an efficiency of 5597749 × 10⁻⁹ per cm and steradian, and 28% of the area of all the lines. Together, they have 19981485 × 10⁻⁹ per cm and steradian.", "The line at 204 cm⁻¹ is 77% as strong as the strongest, so the calculation's error could make them change places.", "In the vibration at 219 cm⁻¹, with the largest move of an atom taken as 0.1 Å, the first-order changes of length include −0.01 to +0.02 Å for Ta–O (1.96 to 2.11 Å long, and changing most at 2.11) and −0.04 to +0.09 Å for La–O (2.42 to 2.58 Å long, and changing most at 2.58).", "For the three strongest lines by the unsettled areas, the sites with at least 15% of the kinetic energy are: Ta (37%) and La2 (29%) in the Ag line at 219 cm⁻¹; O1 (37%), Ta (25%) and O4 (22%) in the Ag line at 204 cm⁻¹; O2 (77%) and O4 (15%) in the Ag line at 467 cm⁻¹. An element's sites are numbered in the structure's order.", "With a least direct gap of only 0.41 eV in PBEsol, the Raman strengths are rough, and in our test a gap of 1.2 eV gave ZnO the wrong strongest line. They grow fast as a gap narrows, so any error in the gap shows in them, and a laser of 2.33 eV that is near the real gap, or above it, gives other strengths, by resonance.", "A separate calculation of its harmonic spectrum, by frozen waves, found no imaginary mode at its own wavevectors.", "The remaining notes are on the crystal's structure and ground state.", "Where a spin is spread over several atoms, as here, the gap in r²SCAN was typically about half of HSE06's in our tests."]}, "run_times": {"this_property": ["r²SCAN finite-difference Γ-point phonons with their ground state (38 atoms, 48 k-points, spin-polarised): 2.2 h on 16 vCPUs (AMD EPYC).", "PBEsol single point, 2 runs (38 atoms, spin-polarised): 10 s (18 k-points) and 30 s (72 k-points) on 16 vCPUs (AMD EPYC).", "PBEsol DFPT Raman tensors and χ⁽²⁾ with their ground state (38 atoms, 36 k-points, 6×6×6 k-mesh for the field's response in a reduced basis, spin-polarised): 4.3 h on 32 vCPUs (Intel Xeon).", "PBEsol single point with band energies, 2 runs (38 atoms, 72 k-points, spin-polarised): 94 s (bands at 101 k-points) and 2.1 min (bands at 156 k-points) on 16 vCPUs (AMD EPYC).", "Together these used 173 vCPU-hours."]}}